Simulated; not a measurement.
{"formula": "Cs3TmBi2S6", "space_group": "C2/m", "property": "orbital make-up of the electronic states", "method": {"name": "r²SCAN+rVV10, with Löwdin's projections of the states", "program": "our DFT code", "known_error": "In our tests on 61 crystals, our DFT code and VASP agreed within 0.05 eV on a centre and 1 point on a share nine times in ten, but another choice of orbitals often changes a share by 10 to 60% of itself, and typically moves a centre by 0.1 eV, or by 0.3 for an early metal's d and 0.7 for a metal's p."}, "notes": ["Our DFT code projects the states on free atoms' orbitals, made orthogonal by Löwdin's method, and our own script averages over energy, so counts and shares are approximate.", "A shell's centre is the mean energy of the middle 80% of its filled states, over all its element's atoms, and its marks are the means around their 10% and 90% points. Its count includes its share of the bonds, so a formally empty shell has one too.", "Energies are from the valence-band top, and states are counted down to −17 eV. A shell may have gaps between its marks, so its centre is a mean and needn't be a level. Weight in a distant band can pull a mark far out, and the centre too.", "The shares of the highest filled and the lowest empty state are means over any states that are degenerate with them. Those within 0.3 eV can differ, since a flatter band nearby can outweigh that state.", "The rest of the states lies in shells that aren't named, such as most elements' outer s, or in no orbital, as between the atoms. Most metals' empty p shells aren't projected on, so their neighbours' counts and shares take in part of that weight.", "The empty d shell of Cs isn't projected on, so the other atoms' shares take in part of that weight.", "The d shell of Tm is wide enough to take in part of the neighbours' states, so its weight in the filled states can be too high.", "These states are calculated without spin–orbit coupling, which would split Bi 6p and Cs 5p.", "The remaining notes are on the crystal's structure and ground state.", "Tm is calculated as trivalent, with its 4f electrons held in the core, so their moment and levels are left out. Its PAW file is pslibrary's, regenerated with an added f projector that was set by agreement with VASP.", "Tm's empty 4f level may really lie below the conduction band, and narrow the gap.", "Without spin–orbit coupling, the gap in r²SCAN+rVV10 of a compound of Pb, Bi or Po can be far wider than the real one, as it is in PbTe and Bi₂Te₃.", "With spin–orbit coupling a gap in r²SCAN+rVV10 is usually too narrow, so it needn't be nearer the real one than the gap without.", "The ground state's values with spin–orbit coupling are our DFT code's without it, plus the changes that VASP finds in r²SCAN, since our DFT code can't add it with our PAW files that hold 4f electrons in the core."], "caution": "The crystal's structure or ground state is in some doubt; see the notes after the results.", "structure": {"cell": {"a": 7.125, "b": 12.336, "c": 8.35, "beta": 106.53}, "sites": [["Cs", "2a", 0, 0, 0], ["Cs", "4g", 0, 0.3297, 0], ["Tm", "2d", 0, 0.5, 0.5], ["Bi", "4h", 0, 0.1664, 0.5], ["S", "4i", 0.2414, 0, 0.688], ["S", "8j", 0.2229, 0.3393, 0.6864]], "relaxed_in": "r²SCAN+rVV10", "starting_structure": "a calculated one from the Alexandria database"}, "values": {"filled_shells": {"Cs 5p": {"electrons_per_atom": 6.0, "centre_eV": -8.31, "lower_mark_eV": -8.9, "upper_mark_eV": -8.0}, "Tm 5d": {"electrons_per_atom": 1.8, "centre_eV": null, "lower_mark_eV": null, "upper_mark_eV": -0.7}, "Bi 6s": {"electrons_per_atom": 2.0, "centre_eV": -9.54, "lower_mark_eV": -13.0, "upper_mark_eV": -2.3}, "Bi 6p": {"electrons_per_atom": 2.1, "centre_eV": null, "lower_mark_eV": null, "upper_mark_eV": -2.2}, "S 3p": {"electrons_per_atom": 4.9, "centre_eV": -1.72, "lower_mark_eV": -3.7, "upper_mark_eV": -0.6}}, "shares_within_0.3_eV_of_the_valence_band_top_percent": {"S 3p": 82, "Bi 6s": 12, "Tm 5d": 2, "Bi 6p": 1, "the rest": 3}, "shares_within_0.3_eV_of_the_conduction_band_bottom_percent": {"Bi 6p": 60, "S 3p": 19, "Tm 5d": 1, "the rest": 20}, "shares_of_the_highest_filled_state_percent": {"S 3p": 83, "Bi 6s": 13, "the rest": 4}, "shares_of_the_lowest_empty_state_percent": {"Bi 6p": 59, "S 3p": 17, "the rest": 23}}, "ground_state": {"method": "r²SCAN+rVV10", "program": "our DFT code", "energy_above_hull_meV_per_atom": 0, "magnetic_order_without_4f_moments": "none"}, "notes_on_the_results": {"notes": ["Part of Tm 5d lies far down, among the s bands, which pull its lower mark down to −11.8 eV, and can pull its centre too, which comes out at −3.48 eV, so neither is given as a value.", "Part of Bi 6p lies far down, among the s bands, which pull its lower mark down to −11.6 eV, and can pull its centre too, which comes out at −3.92 eV, so neither is given as a value.", "The highest energy at which Cs 5p holds most of the states is −7.74 eV, and the next band begins 3.80 eV above that.", "The remaining notes are on the crystal's structure and ground state.", "The ground state's band edges weren't searched for again with spin–orbit coupling, so its gap with that may be too wide."]}, "run_times": {"this_property": ["Our DFT code, r²SCAN+rVV10 single point with density of states (12 atoms, 75 k-points, 700-point k-mesh for the density of states): 66 s on 16 vCPUs (Intel Xeon)."]}}